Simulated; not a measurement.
{"formula": "C7H7N3O", "space_group": "P2_1/c", "property": "spin–orbit splittings at the band edges", "method": {"name": "r²SCAN with spin–orbit coupling", "program": "dft", "known_error": "In our tests on 11 semiconductors with no atom heavier than tellurium, r²SCAN's split-off energies were typically 5% under the measured ones (in Carrier and Wei, arXiv:cond-mat/0403409), while its gaps are usually too narrow, and its spin splittings have had only one test against measurement (Sakano et al., arXiv:1205.3005)."}, "notes": ["The bands, and so the gap, were made self-consistent with spin–orbit coupling, with no atom moved.", "The crystal has an inversion, which with time reversal keeps every level twofold, so no band's spins are split.", "Coordinates of k are in the reciprocal axes of the conventional cell.", "The remaining notes are on the crystal's structure and ground state.", "In a crystal of molecules, the gap in r²SCAN+rVV10 was typically 35 to 45% narrower than by G₀W₀ in our tests."], "values": {"r²SCAN_gap_without_the_coupling_eV": 3.36, "r²SCAN_gap_with_the_coupling_eV": 3.36, "valence_top_at": "zone-boundary point k = (0.5, 0, 0)", "conduction_bottom_at": "zone-boundary point k = (0.5, 0, 0)", "valence_spin_splitting_meV": 0, "valence_spin_splitting_coefficient_α_eV_Å": 0, "conduction_spin_splitting_meV": 0, "conduction_spin_splitting_coefficient_α_eV_Å": 0}, "structure": {"cell": {"a": 7.197, "b": 9.855, "c": 9.073, "beta": 94.06}, "sites": [["C", "4e", 0.0833, 0.0246, 0.176], ["C", "4e", 0.214, 0.5099, 0.9415], ["C", "4e", 0.2305, 0.6494, 0.963], ["C", "4e", 0.2733, 0.085, 0.5504], ["C", "4e", 0.3111, 0.6906, 0.0984], ["C", "4e", 0.3547, 0.042, 0.687], ["C", "4e", 0.3727, 0.5963, 0.2084], ["H", "4e", 0.0269, 0.5944, 0.3631], ["H", "4e", 0.0249, 0.5771, 0.6844], ["H", "4e", 0.1832, 0.7212, 0.8782], ["H", "4e", 0.249, 0.1164, 0.0517], ["H", "4e", 0.3272, 0.7015, 0.6193], ["H", "4e", 0.4007, 0.1138, 0.7721], ["H", "4e", 0.4367, 0.6332, 0.3125], ["O", "4e", 0.2297, 0.0215, 0.084], ["N", "4e", 0.1448, 0.0673, 0.326], ["N", "4e", 0.1613, 0.1995, 0.3594], ["N", "4e", 0.2371, 0.2121, 0.493]], "relaxed_in": "r²SCAN+rVV10", "starting_structure": "a measured one from the Crystallography Open Database"}, "ground_state": {"method": "r²SCAN+rVV10", "program": "dft", "energy_above_hull_meV_per_atom": 264, "magnetic_order": "none"}, "notes_on_the_results": {"notes": ["Without the coupling, neither edge is a threefold level that lies clear of the other bands, so no split-off energy is given.", "The remaining notes are on the crystal's structure and ground state.", "Its volume ends 8% smaller than in the measured structure from which it began. The calculation leaves out thermal and zero-point expansion."]}, "run_times": {"this_property": ["r²SCAN single point, 2 runs (72 atoms): 11 s (16 k-points) and 41 s (72 k-points) on 16 vCPUs (Intel Xeon).", "r²SCAN single point with band energies, 3 runs (72 atoms, 16 k-points): from 17 s (bands at 16 k-points) to 22 s (bands at 69 k-points) on 16 vCPUs, summing to 58 s.", "r²SCAN+SOC single point with band energies (72 atoms, 16 k-points, with a search for the band edges over many further k-points): 28 s on 16 vCPUs (Intel Xeon).", "Together these used 37 vCPU-minutes."]}}